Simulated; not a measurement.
{"material": "amorphous SiO₂/largely crystalline HfO₂ with an oxide layer of 75% Nd and 25% Sm", "family": "dipole layers between amorphous silica and largely crystalline hafnia", "design": {"dopant": "Sm", "codopant": "Nd", "share": 75}, "added_cations_1e14_per_cm2": {"Nd": 5.44, "Sm": 1.81}, "method": "Learned potentials made this structure. NEP89 quenched the two films, and PET-MAD relaxed them, and then, with every mass set to 25 u, melted the middle of the stack at 5000 K, held it at 3200 K for 4.5 ps, cooled it to 1400 K in 9 ps and then to 100 K, and relaxed it. r²SCAN in our DFT code at 500 eV (PAW, Γ point, dipole correction) then relaxed it for up to 12 steps, towards 0.12 eV/Å. Atoms tagged 0 stayed where the potentials put them, and those tagged 2 moved as one body. The undoped stacks' and crystalline oxides' values were calculated beforehand in our DFT code, with the same PAW files. A threshold shift is the vacuum step of a blank, which is the same stack with a layer of HfO₂, less this stack's. The learned potential is poor for open 4f shells, so it melted La in place of Nd, and only the DFT relaxation tells the two apart. There Nd is trivalent, with its 4f electrons held in the core, so their levels are left out of the gap. The learned potential is poor for open 4f shells, so it melted Y in place of Sm, and only the DFT relaxation tells the two apart. There Sm is trivalent, with its 4f electrons held in the core, so their levels are left out of the gap.", "check_against_measurements": "This method missed its check: for six elements, differences between mean shifts were 0.32 V off, where 0.25 was allowed and predicting no change gives 0.44. That supports a large change's direction, and not its size. The other quantities are unchecked. No measured shift was compared for Nd. No measured shift was compared for Sm.", "limits": "There is no silicon channel, gate metal or fixed charge, and the layer was put at the interface by hand. The potentials have no explicit long-range electrostatics. PET-MAD's energies favour large dipoles more than r²SCAN's do, so it probably exaggerates differences between layers. The slab's free faces can set its gap. The melt's height is fixed by an assumed volume for each oxide, which the added thickness mostly repeats.", "note": "This is one small glass. Its step scatters from glass to glass by 0.6 to 1.2 V, depending on the layer, so only the mean of many is a prediction. A state's shares are as our DFT code divides it among the atoms, and another division would give other shares.", "caution": "Some of these results are doubtful; see the notes after them.", "zero_of_the_shifts": "The blank only adds HfO₂ to HfO₂, which should shift nothing, yet its vacuum step lies 0.26 ± 0.05 V from that of the stack with no layer, for an unknown cause. So the zero of these shifts is unsure by about that much, and those from the blank were mostly more negative than the measured ones.", "threshold_shift_of_all_cells_V": {"mean": -0.48, "standard_error": 0.07, "cells": 128, "mean_from_the_stack_with_no_layer": -0.215}, "r2SCAN": {"vacuum_step_hafnia_less_silica_eV": -0.94, "slab_gap_eV": 4.303, "highest_filled_state_shares": {"O": 0.96, "Si": 0.01, "Hf": 0.02, "Nd": 0.01, "Sm": 0.0}, "lowest_empty_state_shares": {"O": 0.42, "Si": 0.0, "Hf": 0.54, "Nd": 0.03, "Sm": 0.01}, "threshold_shift_V": -0.448, "largest_force_left_eV_per_angstrom": 0.115, "dopants": {"Nd": {"effective_coordination_number": 5.82, "oxygen_bond_angstrom": 2.434, "share_of_its_oxygens_on_Si": 0.66, "share_of_its_oxygens_on_Hf": 0.66}, "Sm": {"effective_coordination_number": 5.2, "oxygen_bond_angstrom": 2.358, "share_of_its_oxygens_on_Si": 0.18, "share_of_its_oxygens_on_Hf": 0.91}}, "Si_O_Si_bridges": 37, "oxygens_on_one_Si": 22, "O_O_bonds": 0}, "structure_from_the_learned_potentials": {"cell_angstrom": [10.5, 10.5, 29.0], "elements": "O O O Si O O Si Si O O O O O O Si O O Si Si O O O Si O O Si Si Si Si O O O Si Si O O O O O O O O O Si O Si O O O O O O Si Si Si O Si O Si O Si O O Si O Si Si O O O O O O O Hf O O O Hf O O O Hf O O O O Hf Hf Hf O Hf Hf Hf O Hf Hf O Hf O Hf Hf O O O Hf Hf O O O O O Hf O O O Hf O O O Hf Hf O Hf O Hf Hf O O O O O O O O O Hf O O O O O O O O O Nd Nd O Nd Sm Sm Nd Nd O O Nd O O O O O O O", "tags": "00101011101100111000011000001111010101111000110011001100011111110000110021212221121112122211212111211121221221111212221222212111111222112222121211111111111111111111", "positions_angstrom": [[1.993, 1.491, 8.764], [4.124, 2.274, 7.367], [0.672, 8.475, 9.803], [9.264, 4.665, 5.842], [8.823, 9.393, 10.367], [5.684, 2.677, 5.335], [6.217, 9.458, 8.459], [10.454, 4.707, 15.846], [0.494, 0.381, 11.05], [8.797, 4.752, 7.397], [6.102, 0.509, 14.191], [7.288, 7.165, 10.486], [2.145, 7.383, 7.827], [10.11, 0.345, 8.519], [6.349, 6.623, 9.207], [7.4, 8.965, 12.533], [3.078, 3.786, 9.64], [0.971, 0.713, 7.756], [4.201, 2.12, 5.761], [4.209, 0.537, 5.399], [8.827, 8.846, 5.852], [0.919, 5.79, 15.102], [10.281, 9.894, 9.925], [0.707, 1.694, 6.473], [6.186, 9.282, 5.832], [2.077, 8.446, 6.594], [9.853, 7.606, 6.162], [4.667, 9.713, 6.22], [6.378, 2.09, 14.011], [4.823, 6.501, 9.711], [1.164, 4.017, 11.505], [6.769, 5.094, 8.829], [0.854, 7.152, 8.791], [8.344, 5.624, 13.996], [7.365, 2.613, 7.466], [2.664, 6.145, 11.124], [4.688, 10.034, 7.808], [6.281, 9.58, 10.087], [6.566, 8.234, 14.876], [0.922, 5.685, 9.446], [5.412, 3.065, 13.148], [10.065, 7.369, 7.788], [2.804, 2.816, 5.188], [7.881, 3.848, 8.384], [2.907, 2.729, 17.336], [3.302, 9.768, 16.812], [1.689, 9.894, 7.199], [1.978, 3.761, 7.465], [1.21, 1.132, 13.534], [4.856, 5.245, 12.001], [3.549, 8.567, 5.919], [7.71, 10.076, 7.855], [1.052, 10.296, 12.554], [1.975, 4.802, 10.387], [2.926, 2.761, 8.334], [8.186, 3.61, 5.169], [1.425, 3.113, 6.08], [6.362, 7.834, 8.127], [7.456, 8.766, 10.928], [4.012, 8.403, 16.207], [4.261, 6.541, 11.229], [6.759, 5.434, 13.785], [6.22, 2.554, 15.64], [7.926, 8.584, 14.063], [9.304, 6.249, 5.426], [7.235, 2.443, 5.844], [7.643, 9.903, 6.245], [7.726, 0.898, 5.553], [8.32, 3.345, 9.834], [0.411, 3.295, 15.121], [0.268, 4.088, 5.509], [0.856, 7.983, 5.61], [8.239, 4.679, 23.778], [6.819, 8.556, 20.117], [1.694, 2.926, 23.402], [1.308, 8.525, 14.927], [8.236, 1.18, 23.774], [0.223, 9.927, 22.017], [9.609, 8.177, 22.303], [6.203, 9.413, 17.64], [5.3, 5.292, 16.019], [0.221, 2.928, 22.015], [7.008, 6.509, 19.937], [8.762, 9.607, 15.044], [1.602, 1.713, 19.496], [2.946, 9.934, 21.819], [3.972, 8.378, 20.168], [1.695, 9.927, 23.404], [1.695, 6.426, 23.398], [6.946, 6.427, 23.406], [5.3, 2.886, 18.485], [3.339, 2.626, 19.445], [4.361, 8.179, 22.301], [8.464, 9.844, 19.688], [2.989, 8.179, 23.77], [10.18, 6.483, 18.808], [4.643, 5.001, 14.051], [4.37, 1.113, 20.266], [6.942, 2.926, 23.403], [1.473, 7.22, 19.492], [4.727, 3.504, 16.644], [2.184, 7.059, 16.106], [0.546, 1.178, 23.83], [0.607, 0.799, 16.383], [2.99, 4.676, 23.769], [9.609, 1.177, 22.303], [6.917, 2.783, 19.746], [5.798, 8.181, 23.831], [5.471, 2.926, 22.013], [9.658, 8.23, 20.129], [9.589, 0.962, 20.204], [9.132, 9.922, 17.781], [5.322, 9.838, 19.471], [2.948, 6.429, 21.815], [6.649, 4.624, 20.296], [5.474, 6.429, 22.016], [4.356, 1.176, 22.303], [0.548, 4.68, 23.828], [3.298, 0.347, 15.596], [8.197, 9.928, 21.82], [6.944, 9.927, 23.403], [9.607, 4.678, 22.303], [8.24, 8.177, 23.776], [1.94, 1.94, 15.537], [0.548, 8.174, 23.829], [3.346, 6.446, 19.488], [10.493, 9.358, 16.266], [9.061, 4.932, 12.71], [3.663, 4.548, 20.082], [0.106, 7.433, 17.054], [3.529, 3.51, 14.958], [8.196, 6.427, 21.82], [0.224, 6.427, 22.009], [5.797, 4.677, 23.828], [6.873, 0.679, 19.561], [9.854, 4.827, 20.088], [4.36, 4.677, 22.299], [5.795, 1.177, 23.829], [2.942, 2.923, 21.816], [2.988, 1.179, 23.778], [2.949, 6.004, 17.585], [8.193, 2.931, 21.819], [8.225, 2.703, 18.343], [5.476, 9.928, 22.01], [4.612, 7.877, 11.984], [8.118, 6.643, 18.328], [1.661, 9.735, 19.763], [7.367, 0.536, 16.596], [3.341, 6.522, 14.33], [1.009, 7.297, 12.982], [6.06, 7.292, 16.848], [10.259, 2.92, 19.079], [10.193, 2.808, 12.688], [6.965, 4.118, 11.627], [5.336, 6.619, 18.807], [1.886, 9.134, 17.346], [4.48, 9.246, 13.75], [0.058, 4.671, 17.475], [7.846, 2.388, 13.32], [8.904, 5.012, 15.393], [2.416, 9.444, 12.513], [10.374, 9.221, 12.823], [8.825, 7.205, 13.933], [3.813, 10.409, 18.188]]}, "structure_after_r2SCAN": {"cell_angstrom": [10.5, 10.5, 29.0], "elements": "O O O Si O O Si Si O O O O O O Si O O Si Si O O O Si O O Si Si Si Si O O O Si Si O O O O O O O O O Si O Si O O O O O O Si Si Si O Si O Si O Si O O Si O Si Si O O O O O O O Hf O O O Hf O O O Hf O O O O Hf Hf Hf O Hf Hf Hf O Hf Hf O Hf O Hf Hf O O O Hf Hf O O O O O Hf O O O Hf O O O Hf Hf O Hf O Hf Hf O O O O O O O O O Hf O O O O O O O O O Nd Nd O Nd Sm Sm Nd Nd O O Nd O O O O O O O", "tags": "00101011101100111000011000001111010101111000110011001100011111110000110021212221121112122211212111211121221221111212221222212111111222112222121211111111111111111111", "positions_angstrom": [[1.993, 1.491, 8.764], [4.124, 2.274, 7.367], [0.695, 8.469, 9.763], [9.264, 4.665, 5.842], [8.799, 9.352, 10.251], [5.684, 2.677, 5.335], [6.208, 9.424, 8.427], [10.319, 4.277, 15.503], [0.461, 0.281, 11.042], [8.797, 4.752, 7.397], [6.038, 0.192, 14.087], [7.318, 7.1, 10.359], [2.145, 7.383, 7.827], [10.11, 0.345, 8.519], [6.332, 6.572, 9.136], [7.446, 8.845, 12.404], [3.07, 3.763, 9.634], [0.971, 0.713, 7.756], [4.201, 2.12, 5.761], [4.209, 0.537, 5.399], [8.827, 8.846, 5.852], [0.812, 5.347, 14.797], [10.264, 9.839, 9.876], [0.707, 1.694, 6.473], [6.186, 9.282, 5.832], [2.077, 8.446, 6.594], [9.853, 7.606, 6.162], [4.667, 9.713, 6.22], [6.292, 1.796, 13.922], [4.801, 6.458, 9.623], [1.135, 3.961, 11.488], [6.737, 5.034, 8.778], [0.854, 7.152, 8.791], [8.285, 5.329, 13.731], [7.365, 2.613, 7.466], [2.676, 6.07, 11.092], [4.688, 10.034, 7.808], [6.262, 9.522, 10.049], [6.609, 7.997, 14.707], [0.902, 5.68, 9.455], [5.3, 2.711, 12.996], [10.065, 7.369, 7.788], [2.804, 2.816, 5.188], [7.881, 3.848, 8.384], [2.701, 2.222, 17.181], [3.192, 9.287, 16.588], [1.689, 9.894, 7.199], [1.978, 3.761, 7.465], [1.114, 0.79, 13.452], [4.822, 4.912, 11.758], [3.549, 8.567, 5.919], [7.71, 10.076, 7.855], [1.085, 9.978, 12.438], [1.943, 4.748, 10.368], [2.926, 2.761, 8.334], [8.186, 3.61, 5.169], [1.425, 3.113, 6.08], [6.338, 7.803, 8.063], [7.46, 8.678, 10.816], [3.848, 7.928, 15.944], [4.31, 6.333, 11.162], [6.702, 5.187, 13.507], [6.07, 2.235, 15.515], [7.951, 8.316, 13.858], [9.304, 6.249, 5.426], [7.235, 2.443, 5.844], [7.643, 9.903, 6.245], [7.726, 0.898, 5.553], [8.347, 3.286, 9.8], [0.21, 2.866, 14.763], [0.268, 4.088, 5.509], [0.856, 7.983, 5.61], [8.282, 3.827, 23.436], [6.818, 7.684, 19.799], [1.738, 2.074, 23.06], [1.277, 8.033, 14.767], [8.28, 0.327, 23.431], [0.267, 9.075, 21.674], [9.653, 7.324, 21.961], [6.25, 8.745, 17.418], [5.268, 4.882, 15.648], [0.265, 2.076, 21.672], [7.02, 5.647, 19.64], [8.82, 9.333, 14.793], [1.646, 0.754, 19.26], [2.99, 9.082, 21.476], [4.024, 7.526, 19.798], [1.739, 9.075, 23.062], [1.739, 5.573, 23.055], [6.99, 5.574, 23.063], [5.225, 2.13, 18.124], [3.32, 1.763, 19.16], [4.405, 7.327, 21.958], [8.428, 9.003, 19.339], [3.033, 7.327, 23.428], [10.232, 5.691, 18.505], [4.515, 4.578, 13.815], [4.478, 0.355, 19.97], [6.986, 2.074, 23.06], [1.583, 6.4, 19.026], [4.452, 3.27, 16.547], [2.123, 6.513, 15.909], [0.59, 0.326, 23.488], [0.459, 0.475, 16.346], [3.033, 3.824, 23.426], [9.653, 0.325, 21.96], [6.809, 1.937, 19.364], [5.842, 7.328, 23.488], [5.515, 2.074, 21.67], [9.768, 7.462, 19.791], [9.659, 0.053, 19.843], [9.004, 9.232, 17.445], [5.313, 9.062, 19.188], [2.991, 5.576, 21.472], [6.682, 3.766, 20.011], [5.517, 5.576, 21.673], [4.4, 0.324, 21.96], [0.592, 3.828, 23.486], [3.108, -0.105, 15.396], [8.241, 9.075, 21.477], [6.988, 9.075, 23.06], [9.651, 3.825, 21.961], [8.283, 7.325, 23.434], [1.809, 1.53, 15.34], [0.592, 7.322, 23.486], [3.427, 5.614, 19.103], [10.465, 8.916, 16.079], [9.01, 4.559, 12.512], [3.672, 3.729, 19.727], [0.105, 6.901, 16.818], [3.378, 3.101, 14.826], [8.239, 5.575, 21.478], [0.267, 5.574, 21.666], [5.841, 3.825, 23.485], [6.892, -0.133, 19.439], [9.916, 3.986, 19.703], [4.404, 3.825, 21.956], [5.839, 0.324, 23.486], [2.986, 2.07, 21.473], [3.032, 0.326, 23.436], [3.079, 5.124, 17.141], [8.237, 2.078, 21.476], [8.109, 1.755, 17.924], [5.519, 9.076, 21.667], [4.789, 7.556, 12.019], [8.176, 5.88, 18.061], [1.558, 8.903, 19.547], [7.224, 0.02, 16.324], [3.152, 6.048, 14.071], [1.012, 6.862, 12.85], [6.457, 6.61, 16.551], [10.296, 1.957, 18.524], [10.157, 2.475, 12.454], [6.895, 3.768, 11.561], [5.41, 5.708, 18.413], [1.776, 8.732, 17.193], [4.448, 8.949, 13.7], [0.016, 4.1, 17.102], [7.743, 2.109, 13.16], [8.766, 4.734, 15.176], [2.515, 9.26, 12.409], [10.464, 8.838, 12.585], [8.803, 6.902, 13.677], [3.887, 9.854, 17.904]]}, "notes_on_the_results": {"known_limit": "Where our DFT code holds a lanthanide's 4f shell in the core, it uses pslibrary's PAW files with an added f projector. That projector was set by agreement with VASP, so a repeat in VASP isn't wholly independent. "}, "run_times": ["melt and quench of 2 cells with the learned potential PET-MAD, 64 runs (164 atoms): 2,916 to 4,838 s each on 4 vCPUs (AMD EPYC, Intel Xeon).", "r²SCAN relaxation in our DFT code, 128 runs (164 atoms): 154 to 1,115 s each on 16 vCPUs (AMD EPYC, Intel Xeon).", "HSE06 single point in our DFT code, 4 runs (164 atoms): 474 to 1,267 s each on 16 vCPUs (AMD EPYC, Intel Xeon)."]}